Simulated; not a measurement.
{"formula": "Ca3Au4Zn2In2", "space_group": "P-3m1", "property": "Bader charges", "method": {"name": "r²SCAN, with Bader's analysis of the density", "program": "our DFT code", "known_error": "In our tests on over 100 crystals, our DFT code's and VASP's mean charges of an element differed by 0.01 e in the median, and by about 0.3 e at most, in perchlorates, where our DFT code's match a calculation with all the electrons."}, "notes": ["A Bader charge is not an oxidation state: in a salt it's usually smaller, and in an alloy it also counts how the atoms share the space.", "Our own script averages the atoms' charges, and gives any maximum of the density on a bond between two like atoms of a non-metal or metalloid to those atoms.", "Electrons between the atoms, as in an electride, count as an atom's unless the density has a maximum there.", "The values leave out spin–orbit coupling."], "structure": {"cell": {"a": 4.597, "c": 13.793}, "sites": [["Ca", "1a", 0, 0, 0], ["Ca", "2c", 0, 0, 0.265], ["Au", "2d", "1/3", "2/3", 0.1303], ["Au", "2d", "1/3", "2/3", 0.6344], ["Zn", "2d", "1/3", "2/3", 0.8525], ["In", "2d", "1/3", "2/3", 0.4306]], "relaxed_in": "r²SCAN", "starting_structure": "a calculated one from the Alexandria database"}, "values": {"mean_charges_e": {"Ca": 1.43, "Au": -1.27, "Zn": -0.01, "In": 0.41}, "mean_basin_volumes_Å3": {"Ca": 13.9, "Au": 31.3, "Zn": 18.9, "In": 23.9}}, "ground_state": {"method": "r²SCAN", "program": "our DFT code", "energy_above_hull_meV_per_atom": 67, "magnetic_order": "none"}, "run_times": {"this_property": ["Our DFT code, r²SCAN single point with Bader charges (11 atoms, 450 k-points): 74 s on 4 vCPUs (Intel Xeon)."]}}